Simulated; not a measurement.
{"formula": "CoPt9Cu2", "space_group": "P4/mmm", "property": "electric field gradients and quadrupole couplings", "method": {"name": "r²SCAN", "program": "dft", "known_error": "In our tests on 74 crystals, none a known magnet or with a U, 83 quadrupole couplings lay typically 10% from the measured ones, but small ones can be far off, and in four salts with nearly degenerate d orbitals Fe's Mössbauer splittings were mostly 1.6 to 3 times too large."}, "notes": ["Spin–orbit coupling is left out, which can move the gradients at and beside Pt. In our tests it moved some heavy elements' by next to nothing, and Bi's in Bi₂Se₃ by over half.", "The gradients are those of the magnetic state, whose order, uneven filling of the orbitals or slight distortion can give a site a gradient or an asymmetry that the structure's symmetry forbids.", "The remaining notes are on the crystal's structure and ground state.", "r²SCAN puts the magnetic metals Cr, Fe and Co too low in energy beside many of their compounds, so one that has been made can seem unstable, most of all where that element is among its competing phases.", "r²SCAN can give a metal moments that are too large, or that the real one lacks, and can choose the wrong order."], "caution": "Some of these results are doubtful; see the notes after them.", "values": {"sites": null}, "structure": {"cell": {"a": 3.866, "c": 11.596}, "sites": [["Co", "1a", 0, 0, 0], ["Pt", "1c", 0.5, 0.5, 0], ["Pt", "2e", 0, 0.5, 0.5], ["Pt", "2h", 0.5, 0.5, 0.333], ["Pt", "4i", 0, 0.5, 0.1664], ["Cu", "2g", 0, 0, 0.3343]], "relaxed_in": "r²SCAN", "starting_structure": "a calculated one from the Alexandria database"}, "ground_state": {"method": "r²SCAN", "program": "dft", "energy_above_hull_meV_per_atom": 1, "magnetic_order": "antiferromagnetic"}, "notes_on_the_results": {"notes": ["The gradients are for atoms at rest. Vzz is the tensor's principal value of largest size, in 10²¹ V/m², and η its asymmetry. A site's number counts its element's sites in the structure's order. None is given as a value, since a gradient at Pt didn't settle.", "At Pt1, Vzz = −9.57 along c and η = 0.01. A coarser mesh of k-points changes it by 20%.", "At Pt2, Vzz = −6.67 at right angles to c and η = 0.02. A coarser mesh of k-points changes it by 16%.", "At Pt3, Vzz = −5.65 along c and η = 0.05. A coarser mesh of k-points changes it by 7%.", "The gradient at Pt4 didn't settle, since its Vzz of about −7.84 changes by 2.33 on a coarser mesh of k-points.", "By Löwdin's projections, Pt1's d orbitals hold 8.98 electrons, and dxy + dx²−y² − (dxz + dyz)/2 − dz² is +0.08, with z along the axis of Vzz; Pt2's d orbitals hold 9.00 electrons, and dxy + dx²−y² − (dxz + dyz)/2 − dz² is +0.09, with z along the axis of Vzz; Pt3's d orbitals hold 9.00 electrons, and dxy + dx²−y² − (dxz + dyz)/2 − dz² is +0.11, with z along the axis of Vzz. These counts move charge from anions to cations, so they compare only between sites with like neighbours, and to about 0.03 electron. A positive imbalance makes Vzz more positive, but uneven p orbitals, which aren't counted, often outweigh it.", "Vzz at other sites: Co −0.52, Cu −0.22. Vzz at Co and Cu is unsure, since it changes much with the k-points.", "At another element's site that isn't called unsure, a coarser mesh of k-points may change the gradient by up to a quarter, or by 0.04 × 10²¹ V/m² where it is small."]}, "run_times": {"this_property": ["r²SCAN single point with electric field gradients, 2 runs (24 atoms, spin-polarised, 800 eV cutoff): 5.0 min (270 k-points) and 8.1 min (528 k-points) on 16 vCPUs (Intel Xeon).", "r²SCAN single point (24 atoms, 300 k-points, spin-polarised): 2.1 min on 16 vCPUs (Intel Xeon).", "Together these used 4.1 vCPU-hours."]}}